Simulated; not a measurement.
{"formula": "K4MgPu3O12", "space_group": "Im-3m", "property": "refractive index and optical absorption", "method": {"name": "r²SCAN by independent particles, moved to HSE06's gap, without excitons, local fields, phonons or spin–orbit coupling", "program": "dft", "known_error": "In our test on PbTe, whose gap spin–orbit coupling nearly closes, this method falsely made it a solar cell of 28% efficiency."}, "notes": ["Spin–orbit coupling, which is left out, splits a partly filled f shell, and may change the gap and this spectrum markedly.", "The onsets share the error of HSE06's gap. We have no test on such magnets, and in our tests on four magnetic dioxides of actinides HSE06 missed the measured gap by 0.3 eV on average.", "Coordinates of k are in the reciprocal axes of the conventional cell.", "The remaining notes are on the crystal's structure and ground state.", "A partly filled 5f shell has several states in r²SCAN, and a calculation can end in one that is up to 0.1 eV per atom above the lowest, with another gap and another ranking of the magnetic orders.", "r²SCAN puts the filled 5f levels of plutonium too high and the empty ones too low, so the real gap may be much wider than r²SCAN's, as it was by 1.5 to 2 eV in our tests of three dioxides.", "The ground state's two gaps alone don't show whether spin–orbit coupling has inverted the bands.", "With spin–orbit coupling a gap in r²SCAN is usually too narrow, unless the bands are inverted, so it needn't be nearer the real one than the gap without.", "r²SCAN can choose the wrong magnetic order, or give one to a crystal that really has none."], "caution": "Some of these results are doubtful; see the notes after them.", "structure": {"cell": {"a": 8.371}, "sites": [["K", "8c", 0.25, 0.25, 0.25], ["Mg", "2a", 0, 0, 0], ["Pu", "6b", 0, 0.5, 0.5], ["O", "12d", 0.25, 0, 0.5], ["O", "12e", 0.2667, 0, 0]], "relaxed_in": "r²SCAN", "starting_structure": "a calculated one from the Alexandria database"}, "values": {"refractive_index_at_long_wavelengths": 2.3, "electronic_permittivity": 5.31, "refractive_index_at_589_nm": 2.75, "abbe_number": null, "onset_of_direct_absorption_at_1_per_μm_eV": 2.36, "onset_above_band_gap_eV": 0.24, "onset_of_direct_absorption_at_10_per_μm_eV": 2.38, "direct_absorption_at_589_nm_per_μm": 0, "efficiency_of_an_ideal_solar_cell_0.5_μm_thick_by_direct_absorption_percent": 13.1}, "ground_state": {"method": "r²SCAN", "program": "dft", "energy_above_hull_meV_per_atom": 42, "magnetic_order": "ferromagnetic"}, "notes_on_the_results": {"notes": ["Spin–orbit coupling takes much of r²SCAN's gap, so this spectrum, which lacks it, may be far from the real one.", "Every transition is moved up by 1.78 eV, which makes the least direct gap 2.36 eV, as in HSE06. The band gap in HSE06 is 2.11 eV, and without phonons nothing is absorbed between the two. The calculated cell is nearly 4 copies of a smaller one, whose bands it folds together, so the least direct gap here may be an indirect gap of that smaller cell.", "The transition across r²SCAN's least direct gap, at a point near k = (0.5, 0.5, 0.3) in this cell's folded zone, is weak: its Kane energy 2|p|²/m is 0.08 eV, as a mean over polarisations. The first transition at that point whose mean Kane energy is 1 eV or more lies 3.02 eV higher. But absorption is strong just above that gap, so the transition across the least direct gap doesn't describe the edge.", "Up to 9 eV, the mean ε₂, smoothed by 0.1 eV, has peaks of 7.4 at 2.6 eV, 2.7 at 4.2 eV, 4.4 at 6.3 eV and 4.8 at 8.1 eV.", "The index rises by 0.5439 from 656 to 486 nm, for an Abbe number of 3.2, which doesn't count, since the crystal absorbs at or near those wavelengths.", "Sunlight (AM1.5G) offers 12.2 mA/cm² above the band gap of 2.11 eV, of which a film 500 nm thick on a mirror, with no reflection at its front, absorbs 7.9 by direct transitions. With only the radiative loss of a perfect absorber with that gap, a film's efficiency would be 13.1%. That is as uncertain as the absorption near the edge.", "The shift exceeds the gap that it corrects, so the strength of the absorption near the edge is uncertain. Where that absorption is strong, the index is uncertain too, even at long wavelengths. In a magnet one shift for all transitions is crude, and those within an ion's own shell, which colour many such crystals, are missing. With Pu, spin–orbit coupling could lower the edge by anything from almost nothing to about 1.2 eV, and no value from this spectrum is corrected for that. If p, d or f levels of Pu form a band edge, spin–orbit coupling mixes them, which can brighten a weak or forbidden transition, though not one that parity forbids. r²SCAN misplaces the f levels of Pu, so the transitions from or to them are unreliable.", "The remaining notes are on the crystal's structure and ground state.", "The ground state's moments on plutonium are the spins alone, without the orbital moments that spin–orbit coupling brings. The real moments on plutonium, and their order, may be quite different, or they may vanish."]}, "run_times": {"this_property": ["HSE06 single point with band energies, 2 runs (20 atoms, 3×3×3 k-mesh, bands at 4 k-points, spin-polarised): 2.1 to 2.4 min each on 16 vCPUs (Intel Xeon).", "PBEsol+U single point, 2 runs (20 atoms, 2×2×2 k-mesh, spin-polarised): 13 s each on 4 vCPUs (Intel Xeon).", "PBEsol+U search for the lowest filling of the orbitals (20 atoms, 2×2×2 k-mesh, spin-polarised, light settings): 3.5 min on 4 vCPUs (Intel Xeon).", "r²SCAN single point with independent-particle optics, 2 runs (20 atoms, 256 k-points, spin-polarised): 19 s (1 k-point for the optics, 63 empty bands) and 6.9 min (98 empty bands, k·p interpolation between the k-points) on 16 vCPUs.", "Together these used 3.4 vCPU-hours."]}}